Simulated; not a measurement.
{"formula": "ZrNiBN", "space_group": "P4/nmm", "property": "plasma frequency and Fermi velocity", "method": {"name": "r²SCAN", "program": "The DFT code and BoltzTraP2 26.3.1", "known_error": "In our tests on 28 metals, its plasma frequencies missed the measured ones by 13% in the median and were mostly too high, most of all in the magnets Fe and FeSn, at 1.7 and 2.6 times the measured."}, "notes": ["BoltzTraP2 interpolated the bands from 228 irreducible k-points. The sums over the Fermi surface are at 300 K, without spin–orbit coupling. The plasma frequency is Drude's, unscreened. All electrons are taken to have one mean free path λ, which isn't calculated. Correlations that make electrons heavier are left out."], "structure": {"origin_choice": 2, "cell": {"a": 3.338, "c": 7.296}, "sites": [["Zr", "2c", 0.25, 0.25, 0.3236], ["Ni", "2a", 0.75, 0.25, 0], ["B", "2c", 0.25, 0.25, 0.8321], ["N", "2c", 0.25, 0.25, 0.628]], "relaxed_in": "r²SCAN", "starting_structure": "a calculated one from the Alexandria database"}, "values": {"plasma_frequency_eV": 4.03, "rms_fermi_velocity_1e5_m_per_s": 4.18, "resistivity_times_mean_free_path_1e-16_ohm_m2": 13.8, "lowest_plasma_frequency_eV": 3.87, "highest_plasma_frequency_eV": 4.33, "resistivity_times_mean_free_path_along_best_axis_1e-16_ohm_m2": 11.1, "resistivity_times_mean_free_path_along_worst_axis_1e-16_ohm_m2": 15.8}, "ground_state": {"method": "r²SCAN", "program": "dft", "energy_above_hull_meV_per_atom": 47, "magnetic_order": "none"}, "notes_on_the_results": {"notes": ["The plasma frequency is 3.87 eV in the ab plane and 4.33 along c, with a root mean square of 4.03. On their own k-mesh, these sums have 0.36 states per eV and atom at the Fermi level.", "The resistivity times λ is 15.8 × 10⁻¹⁶ Ω m² in the ab plane and 11.1 along c, with a harmonic mean of 13.8."]}, "run_times": {"this_property": ["r²SCAN single point with band energies, 2 runs (8 atoms, 576 k-points): 15 s (bands at 105 k-points) and 16 s (bands at 228 k-points) on 4 vCPUs (Intel Xeon).", "r²SCAN single point with band energies (8 atoms, 576 k-points, bands at 320 k-points): 10 s on 16 vCPUs (AMD EPYC).", "BoltzTraP2, band interpolation and Boltzmann transport, 2 runs (8 atoms, 4 bands): 5 s (105 irreducible k-points) and 7 s (228 irreducible k-points) on 4 vCPUs (Intel Xeon).", "Together these used 5.5 vCPU-minutes."]}}